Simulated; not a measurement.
{"film": "amorphous Ga–Zn oxide (Ga:Zn = 5:1)", "defect": "none", "method": "Plane-wave PAW DFT in VASP 6.6.1, with the potentials In_d, Ga_d_GW, Zn, O and H, at 450 eV, in a periodic amorphous cell of about 72 metal atoms, made self-consistent at the one k-point (¼, ¼, ¼). Each run begins with a rough one in PBEsol, which in a charged cell gives a BRMIX warning, as it starts from neutral atoms. Every run is a single point at a structure that r²SCAN relaxed in our DFT code, in a cell that a learned potential had quenched. The O K edge is the absorption of X-rays by one O's 1s electron, in the dipole approximation, as the mean of three polarisations. The cell is made self-consistent, without spin, with a whole 1s electron or half of one taken from that O and from the cell, in the meta-GGA r²SCAN or LAK. With that density held, the empty levels are found at four special k-points. A line's energy is its level, plus the cost in total energy of the whole hole in the same functional, plus one constant for each method, which puts crystalline ZnO's highest peak at 537.6 eV, the median of seven published spectra, which span 1.1 eV. Lines are Gaussians, 1 eV wide at half height, and there are no vibrations or excitations of a second electron. Everything is for 528 to 548 eV. The edge is where the cross-section first reaches 0.25 Mb, the mean energy is weighted by it, and a peak is a maximum that stands out by 3% of the highest. An initial-state shift is the depth of r²SCAN's 1s level with no hole, less the mean in the perfect cell. The O were drawn at random. In, Ga and Zn count as bonded to O within 2.65, 2.35 and 2.5 Å, and to H within 2.45, 2.2 and 2.25, and H to O within 1.3.", "film's_making": "The film is modelled by 8 cubic, periodic and stoichiometric cells of 174 atoms, with no surface and no hydrogen of their own. A learned potential cooled each from a melt, at 10 K/ps from 1,900 to 700 K, at no pressure. r²SCAN relaxed the cells to zero pressure, though a cube keeps a shear stress of about 1 GPa, and aged them: it put a vacancy (neutral, and +2) or a proton at each O, or a hydride beside each metal atom, relaxed, undid that and relaxed again, and kept any form that was over 0.04 eV lower with no O–O or metal–metal bond. A wider search can still find lower ones. A sputtered or ALD film isn't made so, and its structure may differ.", "known_errors": "At three sites in r²SCAN with a whole hole, a 3×3×3 mesh in place of the four k-points changed the cross-section by 1% on average, and moved the edge and peaks by at most 0.1 eV, though a faint peak can come or go. No larger cell was tried, and no second code has repeated a spectrum.", "lab_check": "Six measured peaks of crystalline β-Ga₂O₃, In₂O₃ and Mg(OH)₂ were compared with our nearest ones. On the scale that we had fixed beforehand, from the highest peaks of ZnO and MgO, r²SCAN's with a whole hole were 1.0 eV off on average, or 30% of the peaks' spacing, which misses our bar of 15%. That matched different peaks of MgO, so after seeing the spectra we set the scale here on ZnO alone. On it the miss is 0.5 eV (15%) with a whole hole in either functional, which is no fresh test. Half a hole does as well on the oxides, but gives no separate first peak in the hydroxide. The heights weren't checked, and we found no measured spectrum of a film like these or of a defect.", "summary_of": "O K edges", "density_g/cm³": 5.2, "cells": 8, "the edge of an O drawn at random, in eV": {"values": 64, "mean": {"r²SCAN, whole hole": 532.74, "r²SCAN, half a hole": 532.83, "LAK, whole hole": 532.68}, "standard_deviation": {"r²SCAN, whole hole": 0.43, "r²SCAN, half a hole": 0.44, "LAK, whole hole": 0.44}, "least": {"r²SCAN, whole hole": 531.57, "r²SCAN, half a hole": 531.73, "LAK, whole hole": 531.47}, "most": {"r²SCAN, whole hole": 533.51, "r²SCAN, half a hole": 533.76, "LAK, whole hole": 533.5}, "mean_by_the_atom's_neighbours,_or_for_a_hydroxyl's_H_by_its_O's": {"Ga2Zn (27 values)": {"r²SCAN, whole hole": 532.56, "r²SCAN, half a hole": 532.63, "LAK, whole hole": 532.49}, "Ga3 (26 values)": {"r²SCAN, whole hole": 532.95, "r²SCAN, half a hole": 533.06, "LAK, whole hole": 532.91}, "Ga3Zn (6 values)": {"r²SCAN, whole hole": 533.03, "r²SCAN, half a hole": 533.08, "LAK, whole hole": 532.98}}}, "the mean energy of an O drawn at random, in eV": {"values": 64, "mean": {"r²SCAN, whole hole": 538.84, "r²SCAN, half a hole": 539.31, "LAK, whole hole": 538.81}, "standard_deviation": {"r²SCAN, whole hole": 0.26, "r²SCAN, half a hole": 0.27, "LAK, whole hole": 0.27}, "least": {"r²SCAN, whole hole": 538.13, "r²SCAN, half a hole": 538.47, "LAK, whole hole": 538.07}, "most": {"r²SCAN, whole hole": 539.67, "r²SCAN, half a hole": 540.17, "LAK, whole hole": 539.68}, "mean_by_the_atom's_neighbours,_or_for_a_hydroxyl's_H_by_its_O's": {"Ga2Zn (27 values)": {"r²SCAN, whole hole": 538.78, "r²SCAN, half a hole": 539.23, "LAK, whole hole": 538.73}, "Ga3 (26 values)": {"r²SCAN, whole hole": 538.91, "r²SCAN, half a hole": 539.39, "LAK, whole hole": 538.88}, "Ga3Zn (6 values)": {"r²SCAN, whole hole": 538.99, "r²SCAN, half a hole": 539.43, "LAK, whole hole": 538.98}}}, "film's_spectrum,_as_the_mean_of_64_O": {"cross-section_in_Mb_at_every_0.5_eV_from_528_eV": {"r²SCAN, whole hole": "0.00 0.00 0.00 0.00 0.00 0.00 0.01 0.03 0.09 0.19 0.38 0.65 0.92 1.06 1.07 1.00 0.92 0.87 0.85 0.82 0.80 0.77 0.72 0.67 0.63 0.59 0.56 0.53 0.49 0.45 0.42 0.39 0.37 0.36 0.35 0.35 0.34 0.34 0.34 0.35 0.35", "r²SCAN, half a hole": "0.00 0.00 0.00 0.00 0.00 0.00 0.01 0.04 0.10 0.18 0.32 0.50 0.69 0.86 0.98 1.03 1.02 0.99 0.98 0.98 0.99 0.97 0.92 0.87 0.82 0.78 0.75 0.70 0.65 0.60 0.55 0.51 0.48 0.45 0.43 0.42 0.41 0.41 0.40 0.40 0.40", "LAK, whole hole": "0.00 0.00 0.00 0.00 0.00 0.00 0.01 0.04 0.10 0.21 0.40 0.66 0.91 1.03 1.04 0.99 0.91 0.86 0.82 0.78 0.75 0.73 0.68 0.64 0.60 0.56 0.54 0.51 0.47 0.44 0.41 0.39 0.37 0.35 0.35 0.34 0.33 0.34 0.34 0.34 0.34"}, "peaks_in_eV_(and_Mb)": {"r²SCAN, whole hole": "534.7 (1.08)", "r²SCAN, half a hole": "535.6 (1.03)", "LAK, whole hole": "534.8 (1.05)"}, "edge_eV": {"r²SCAN, whole hole": 532.69, "r²SCAN, half a hole": 532.77, "LAK, whole hole": 532.64}, "mean_energy_eV": {"r²SCAN, whole hole": 538.85, "r²SCAN, half a hole": 539.31, "LAK, whole hole": 538.81}}}